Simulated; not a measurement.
{"step": "Si–H + H on an anion → bare Si + H₂, in a cell of charge +1", "site": "a dangling bond on Si, backed by two Si and one Ge (a model of the Pb1 centre)", "place": "1.0 Å into the Si₀.₇₅Ge₀.₂₅ from interface 1, strained Si₀.₇₅Ge₀.₂₅(001) under SiO₂", "stack": "SiO₂ on strained Si₀.₇₅Ge₀.₂₅(001)", "series": ["H that takes the H off one passivated site (at H109, a dangling bond on Si, backed by two Si and one Ge (a model of the Pb1 centre)) in a stack of SiO₂ on strained Si₀.₇₅Ge₀.₂₅(001), by that H", "the step X–H + H on an anion → bare X + H₂, in a cell of charge +1 (X is the site's own atom), at the dangling bonds in a stack of SiO₂ on strained Si₀.₇₅Ge₀.₂₅(001)", "X–H + H on an anion → bare X + H₂, in a cell of charge +1 (X is the site's own atom), at the dangling bond that H109 leaves in a stack of SiO₂ on Si(001) (model 3), and in stacks of the same bonding, by the channel's share of Ge"], "model": "The clean cell has 208 atoms and is 10.9 × 10.9 Å in the plane. It repeats 18 Å of Si₀.₇₅Ge₀.₂₅ and 12 Å of amorphous SiO₂, with no vacuum. In the plane the Si₀.₇₅Ge₀.₂₅ has r²SCAN's lattice constant of Si (a = 5.444 Å). The alloy is ordered, but its atoms that bond to the film's anions are all Si, and so are those that bear H. Its band edges are those of a 16-atom cell of another order, which in r²SCAN lay within 0.06 eV (about 10% of the gap) of the mean of six random 64-atom ones. The film is one small, fully bonded network of about 2.2 g/cm³, which stands in for the glass. The channel's atoms with one, two and three bonds to O number 2, 5 and 2 at interface 1, and 2, 5 and 0 at interface 2. The cell has the bonds of a model of SiO₂ on Si(001). That is one of 48 networks that were annealed by switching bonds under a model of springs, with six H atoms on chosen sorts of site. The learned potential PET-MAD relaxed the lowest, and r²SCAN chose among eight for a low energy, a clean gap, a small field in the channel and a usual density. The cell was aged until 47 anneals and pushes with PET-MAD proposed nothing that r²SCAN put 0.01 eV lower. r²SCAN then relaxed its atoms and its period. A real interface has many local structures, and this is only one. The disorder of so small a cell leaves a built-in field of about 0.5 V/nm in the film, in HSE06, which shifts its levels with depth. The alloy's order has two planes of pure Si and two of half Ge in turn, which a trend with depth will follow. The three planes beside interface 2 have no Ge.", "method": "Plane-wave PAW DFT in our DFT code, with waves that fade out about a cutoff of 510 eV and end at 561, the one k-point (¼, ¼, ¼) and 0.01 eV of Gaussian smearing. A model of springs sketched routes for this step, with its possible partners and the sides from which they meet. A learned potential followed those, and proposed 4 routes. The meta-GGA r²SCAN took a single point at each one's top, and relaxed the ends of each, with all atoms free in a fixed lattice. It ran a climbing-image nudged elastic band of five inner images on 2 of them, and the one with about the lowest top is given, with a preference for the named bonds and for low ends. The screened hybrid HSE06 then relaxed that route's ends and band again. The values in the double range-separated hybrid HISS are single points on HSE06's structures. A charge's periodic images are removed by this study's own solution of Komsa and Pasquarello's model for layered dielectrics. A band edge is the bulk's in the same functional, lined up by the potential in its layer. Every functional's start, top and end were solved with a search for lower electronic states. This is one step at one site of one model, and another mechanism can be lower. The energies have no vibrations, tunnelling or temperature.", "known_errors": "Against 10 measured activation energies of H₂'s reaction with dangling bonds and of the H's loss, with zero-point terms, HSE06 was 0.35 eV off on average (16% of their size). That missed our marks, but beat predicting no change between like cases. The others' mean misses were: HISS 0.36 eV (17%), r²SCAN 0.39 eV (18%). At the Si and Ge of a channel, its barriers counted from H₂ in the gas were on average 0.33 eV too low (21%), and its energies to free an H atom 0.48 eV too high (18%). Some of the measured barriers count from H₂ dissolved in the oxide, which could move that first error by 0.1 eV (6%) either way. Those are all in Si, SiGe, SiC or SiO₂, and no other material's, passivant's or step's energy was checked. In 162 cases drawn at random, a wider search from another seed found a top over 0.1 eV lower in r²SCAN for 11, by up to 1.05 eV (65% of its barrier). In 124 cases, VASP's r²SCAN barrier on the same structures differed by 0.01 eV on average (0.9%). A site alone was relaxed once from the clean stack's structure, with no search for lower forms. ", "notes": ["In HSE06 and r²SCAN the end's H₂ is stretched, so it is bound to the site and not free.", "In r²SCAN another route's start, with the reactants placed otherwise, lies 0.11 eV under this one's, so the barrier from there is that much higher."], "conventions": "The reaction energy is the end's less the start's. Each is this route's own local minimum, with the reactants or the products side by side, and their lowest form can lie well under it. Atoms keep their numbers in the clean stack, but for added ones and the site's own H, which follow those, and z runs across the layers. Each near atom is given in one periodic image, so a bond may cross the cell's edge. An IAO charge is an atom's charge in our DFT code's intrinsic atomic orbitals. This thin cell's gap is wider than the bulk's, so it can hold a carrier on atoms that it would leave in a thick layer.", "bonds_in_HSE06": {"broken": ["Si102–H209", "O152–H210"], "formed": ["H209–H210"]}, "barrier_eV": {"HSE06": 0.31, "HISS": 0.38, "r²SCAN": 0.22}, "reverse_barrier_eV": {"HSE06": 0.12, "HISS": 0.16, "r²SCAN": 0.1}, "reaction_energy_eV": {"HSE06": 0.19, "HISS": 0.22, "r²SCAN": 0.12}, "eV over the neutral dangling bond alone, H₂ in the gas and a hole at the valence edge of Si₀.₇₅Ge₀.₂₅": {"start": {"HSE06": 0.11, "HISS": -0.07, "r²SCAN": 0.48}, "top": {"HSE06": 0.42, "HISS": 0.31, "r²SCAN": 0.7}, "end": {"HSE06": 0.3, "HISS": 0.15, "r²SCAN": 0.6}}, "agreement_of_the_functionals": {"spread_of_the_barrier": "0.16 eV, or 52% of HSE06's barrier", "all_give_the_reaction_energy_one_sign": true}, "paths": {"HSE06": {"distance_along_it_angstrom": [0.0, 0.25, 0.58, 0.87, 1.14, 1.4, 1.68], "uncorrected_energy_eV": [0.0, 0.01, 0.13, 0.33, 0.27, 0.23, 0.23], "lengths_angstrom": {"Si102–H209": [1.51, 1.51, 1.54, 1.65, 1.75, 1.83, 1.86], "O152–H210": [1.0, 1.01, 1.08, 1.4, 1.69, 1.87, 1.97], "H209–H210": [1.36, 1.33, 1.15, 0.89, 0.81, 0.79, 0.79]}}, "r²SCAN": {"distance_along_it_angstrom": [0.0, 0.22, 0.5, 0.77, 1.02, 1.32, 1.49], "uncorrected_energy_eV": [0.0, 0.01, 0.11, 0.24, 0.2, 0.16, 0.16], "lengths_angstrom": {"Si102–H209": [1.51, 1.52, 1.56, 1.65, 1.75, 1.85, 1.89], "O152–H210": [1.02, 1.02, 1.12, 1.41, 1.67, 1.88, 1.94], "H209–H210": [1.31, 1.28, 1.1, 0.89, 0.81, 0.79, 0.78]}}}, "hydrogen's_vibrations_in_r²SCAN": {"moving_atoms_with_all_others_held": ["H209", "H210"], "harmonic_modes_per_cm": {"start": [554, 623, 919, 1198, 2021, 2696], "top": ["323i", 444, 749, 1079, 1563, 2343], "end": [283, 293, 511, 710, 873, 3745]}, "zero_point_energy_to_add_eV": {"barrier": {"H": -0.114, "D": -0.08}, "reverse_barrier": {"H": -0.015, "D": -0.01}, "reaction_energy": {"H": -0.099, "D": -0.07}}}, "rates": {"about": "Estimates as (kT/h) exp(−barrier/kT), with any zero-point term above, and with no entropy or tunnelling. They are for atoms that already lie as at that end, so the supply of a reactant isn't in them. A barrier under 0.15 eV has none, nor has a path with no top between its ends, or an end that is held or that lies over a dip. The isotope ratio is from the harmonic partition functions of the modes above. An error of 0.1 eV is a factor of 18 at 125 °C, and of 6 at 400 °C.", "forward at 125 °C": {"log10_per_second": {"HSE06": 10.4, "HISS": 9.6}, "spread_in_decades": 0.8, "rate_over_that_with_D_for_every_moving_H": 2.7}, "forward at 400 °C": {"log10_per_second": {"HSE06": 11.7, "HISS": 11.2}, "spread_in_decades": 0.5, "rate_over_that_with_D_for_every_moving_H": 1.9}}, "electrons_in_HSE06": {"gap of Si₀.₇₅Ge₀.₂₅, eV": 0.91, "start": {"iao_charges": {"H209": -0.13, "H210": 0.39, "Si102": 0.02, "O152": -0.75}}, "top": {"iao_charges": {"H209": -0.04, "H210": 0.25, "Si102": 0.11, "O152": -0.85}}, "end": {"iao_charges": {"H209": 0.08, "H210": 0.12, "Si102": 0.14, "O152": -0.92}}}, "ends_in_HSE06": {"start": [{"atom": "H209", "bonds_angstrom": {"Si102": 1.507}}, {"atom": "H210", "bonds_angstrom": {"O152": 1.002}}, {"atom": "Si102", "bonds_angstrom": {"H209": 1.507, "Si97": 2.334, "Si94": 2.337, "Ge91": 2.363}, "bond_angles_degrees": [95.6, 110.4, 111.1, 111.3, 112.8, 114.5]}, {"atom": "O152", "bonds_angstrom": {"H210": 1.002, "Si123": 1.754, "Si125": 1.815}, "bond_angles_degrees": [108.3, 112.5, 138.0]}], "end": [{"atom": "H209", "bonds_angstrom": {"H210": 0.788}}, {"atom": "H210", "bonds_angstrom": {"H209": 0.788}}, {"atom": "Si102", "bonds_angstrom": {"Si94": 2.317, "Ge91": 2.34, "Si97": 2.354}, "bond_angles_degrees": [114.7, 115.2, 120.2]}, {"atom": "O152", "bonds_angstrom": {"Si123": 1.644, "Si125": 1.655}, "bond_angles_degrees": [141.7]}]}, "near_atoms_in_HSE06_angstrom": {"start": {"H210": [-0.44, 0.04, 0.24], "H209": [0.85, 0.0, -0.16], "O152": [-1.26, 0.46, 0.65], "Si102": [1.2, -0.37, -1.58], "Si125": [-0.91, 2.22, 0.92], "O191": [0.68, 2.52, 0.75], "Si123": [-2.65, -0.61, 0.62], "O171": [-2.08, -1.94, -0.04], "Si94": [-0.55, -1.31, -2.8], "O197": [2.27, -2.68, 0.32], "Si101": [-1.61, -2.82, -1.36], "Si97": [2.81, -1.97, -1.02], "O173": [0.43, -2.7, 2.29], "O201": [-1.23, 2.31, 2.49], "O188": [-3.06, -0.8, 2.13], "Ge91": [2.19, 1.48, -2.68], "O203": [-3.84, 0.09, -0.15], "Si138": [2.02, -2.66, 1.92], "O177": [2.66, -1.29, 2.43], "Ge103": [-2.02, 3.25, -1.0], "O108": [4.3, -1.33, -1.03], "O107": [3.06, -3.11, -2.13], "Si86": [0.72, -2.66, -4.23], "Si81": [3.54, 0.1, -4.07]}, "top, those over 0.1 Å from the start": {"H210": [0.0, 0.0, 0.0], "H209": [0.88, -0.14, -0.09], "O152": [-1.19, 0.47, 0.57], "Si102": [1.19, -0.4, -1.69], "Si125": [-0.89, 2.12, 0.9], "Si123": [-2.54, -0.55, 0.6]}, "end, those over 0.1 Å from the start": {"H210": [0.42, -0.15, -0.12], "H209": [1.18, 0.05, -0.04], "Si102": [1.28, -0.42, -1.83], "Si125": [-0.9, 2.07, 0.91], "Si123": [-2.56, -0.55, 0.63], "O197": [2.19, -2.59, 0.32]}}, "other_routes_in_r²SCAN": ["Its top lies 0.19 eV over the given one's."], "run_times": ["r²SCAN relaxation in our DFT code (208 atoms): 37 s on 16 vCPUs (AMD EPYC).", "r²SCAN single point with a search for lower states in our DFT code, 5 runs (207 to 209 atoms): 93 to 339 s each on 16 vCPUs (AMD EPYC, AMD EPYC 9R45, Intel Xeon Platinum 8259CL).", "sketches of the reaction's routes from a model of springs: 2 s on 2 vCPUs (AMD EPYC).", "searches for saddles and their ends with a learned potential, and not DFT (209 atoms): 65 s on one shared H100.", "r²SCAN single point in our DFT code, 4 runs (209 atoms): 38 to 50 s each on 16 vCPUs (AMD EPYC, Intel Xeon).", "r²SCAN relaxation of a reaction's end in our DFT code, 9 runs (207 to 209 atoms): 73 to 922 s each on 16 vCPUs (AMD EPYC, Intel Xeon).", "r²SCAN elastic band in our DFT code, 2 runs (209 atoms): 315 to 736 s each on 16 vCPUs (AMD EPYC, Intel Xeon 6975P-C).", "HSE06 relaxation in our DFT code (208 atoms): 221 s on 16 vCPUs (AMD EPYC).", "HSE06 single point with a search for lower states in our DFT code, 2 runs (207 to 208 atoms): 30 to 34 s each on one H100.", "HSE06 relaxation of a reaction's end in our DFT code (209 atoms): 617 s on 16 vCPUs (Intel Xeon).", "HSE06 relaxation of a reaction's end in our DFT code (209 atoms): 14 s on one H100.", "HSE06 elastic band in our DFT code (209 atoms): 3,894 s on 32 vCPUs (Intel Xeon).", "HSE06 single point with a search for lower states in our DFT code, 3 runs (209 atoms): 378 to 684 s each on 32 vCPUs (AMD EPYC, Intel Xeon).", "HSE06 relaxation of a reaction's end in our DFT code (207 atoms): 23 s on one H200.", "HISS single point with a search for lower states in our DFT code, 3 runs (209 atoms): 416 to 717 s each on 32 vCPUs (AMD EPYC, Intel Xeon).", "HISS single point with a search for lower states in our DFT code, 2 runs (207 to 208 atoms): 44 to 58 s each on one H200.", "r²SCAN displacements of hydrogen in our DFT code, 3 runs (209 atoms): 331 to 415 s each on 16 vCPUs (Intel Xeon 6975P-C)."]}